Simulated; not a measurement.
{"series": "Exchange of hydroxide, oxide or water for C₃H₄O₄, to give Ta(V) with n × malonate, at a net charge of 0", "what_changes": "the number of ligands, n", "about": "These values are gathered from the members' own records, and the series may have further members that aren't given here. A pair of members is compared in the methods that have both. The methods disagree on it if two put it in opposite orders, each by more than any stated margin, and it's otherwise too close to tell if one is within that margin. Signs are counted likewise. A percentage is null where the mean size is within the margin. Agreement between methods doesn't show that they're right.", "quantities": [{"quantity": "log₁₀ K of exchange, with 12 outer waters", "methods_and_checks": ["Single points in def2-TZVPD and SMD water, with any CCSD(T) in a local approximation (DLPNO) and near its basis limit, on B3LYP-D4's structures and vibrations of the lowest forms that a learned potential proposed, at 25 °C. Any CCSD(T) has ωB97M-V's outer waters. All methods share their arrangements, which scatter by about 6 kJ/mol a solute, so small differences between members may be chance. We found too few measured constants of this sort to check it. As a rough guide, this is the check of our binding constants. Against 553 binding constants that were measured, or follow from measured constants, ωB97M-V's values with 12 outer waters were 2.5 powers of ten off on average (50% of their mean size), with a mean error of +1.8.", {"for": ["n = 1"], "about": "The local approximation can err more for a metal's oxo ions than for other species. On seven such reactions it was within 0.04 eV of canonical CCSD(T) for four, and off by 1.0, 2.2 and 2.3 powers of ten for the rest, the last being for HMnO₄'s pKa with no outer waters, which it puts at −2.0 against the canonical −4.3 (about 50% off)."}], "members": [{"member": "n = 1", "note": "[TaO(OH)₃(H₂O)₂] + C₃H₄O₄ ⇌ [Ta(C₃H₂O₄)(OH)₃(H₂O)] + 2 H₂O.", "ωB97M-V": 5.0, "PBE0-D3(BJ)": 5.9, "r²SCAN-D4": 4.9}, {"member": "n = 2", "note": "[Ta(C₃H₂O₄)(OH)₃(H₂O)] + C₃H₄O₄ ⇌ [Ta(C₃H₂O₄)(C₃H₃O₄)(OH)₂(H₂O)] + H₂O.", "ωB97M-V": -1.0, "PBE0-D3(BJ)": -1.1, "r²SCAN-D4": -1.7}]}, {"quantity": "log₁₀ K of exchange, with no outer waters", "methods_and_checks": ["Single points in def2-TZVPD and SMD water, with any CCSD(T) in a local approximation (DLPNO) and near its basis limit, on B3LYP-D4's structures and vibrations of the lowest forms that a learned potential proposed, at 25 °C. Each species' form was chosen by ωB97M-V, allowing for outer waters, and so needn't be its lowest without them, or in another method. We found too few measured constants of this sort to check it. As a rough guide, this is the check of our binding constants. Against 553 binding constants that were measured, or follow from measured constants, ωB97M-V's values with no outer waters were 9.3 powers of ten off on average (185% of their mean size), with a mean error of +9.3.", {"for": ["n = 1"], "about": "The local approximation can err more for a metal's oxo ions than for other species. On seven such reactions it was within 0.04 eV of canonical CCSD(T) for four, and off by 1.0, 2.2 and 2.3 powers of ten for the rest, the last being for HMnO₄'s pKa with no outer waters, which it puts at −2.0 against the canonical −4.3 (about 50% off)."}], "members": [{"member": "n = 1", "note": "[TaO(OH)₃(H₂O)₂] + C₃H₄O₄ ⇌ [Ta(C₃H₂O₄)(OH)₃(H₂O)] + 2 H₂O.", "ωB97M-V": 8.9, "PBE0-D3(BJ)": 9.4, "r²SCAN-D4": 9.1, "LC-ωPBE-D3(BJ)": 10.1}, {"member": "n = 2", "note": "[Ta(C₃H₂O₄)(OH)₃(H₂O)] + C₃H₄O₄ ⇌ [Ta(C₃H₂O₄)(C₃H₃O₄)(OH)₂(H₂O)] + H₂O.", "ωB97M-V": -2.9, "PBE0-D3(BJ)": -3.1, "r²SCAN-D4": -2.8, "LC-ωPBE-D3(BJ)": -3.3}]}, {"quantity": "the product's shortest bond from the centre to that ligand, in Å", "methods_and_checks": ["B3LYP-D4 in C-PCM water, with no outer waters. Each species' form was chosen by ωB97M-V, allowing for outer waters, and so needn't be its lowest without them, or in another method."], "members": [{"member": "n = 1", "note": "In [Ta(C₃H₂O₄)(OH)₃(H₂O)].", "B3LYP-D4": 2.039}, {"member": "n = 2", "note": "In [Ta(C₃H₂O₄)(C₃H₃O₄)(OH)₂(H₂O)].", "B3LYP-D4": 1.999}]}]}